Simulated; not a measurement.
{"formula": "PbAt4O12", "space_group": "P-1", "property": "relaxed structure and formation energy", "method": {"name": "r²SCAN", "program": "dft", "known_error": "On oxides and halides in our tests, it missed measured formation enthalpies by 0.07 eV per atom and volumes by 1% on average."}, "notes": ["The values with spin–orbit coupling rest on a further run, with no atom moved. All the others leave it out. In our tests on four compounds of Pb, formation energies lay 0.12 eV per atom below measured enthalpies on average without the coupling, and 0.03 below with it.", "The hull is built from a list of measured and predicted phases of these elements, in the same method. Most of those were relaxed by a learned potential and then loosely by DFT, which in a few left the potential's cell as it was.", "A label such as At1 counts that element's sites, in the structure's order.", "Our list of phases has no other structure of this formula, so none was compared.", "Nearly all the compounds of At from which the hull is built are copies of like elements' compounds, so a missing competing phase is likelier than usual.", "Spin–orbit coupling, left out unless a result names it, is strong in At. In our r²SCAN tests it raised four astatides' formation energies by 0.2 eV per At atom, lowered KAtF₄'s by as much, and narrowed the astatides' gaps by up to 0.9 eV.", "Astatine has no stable isotope, so this crystal is radioactive.", "The gap in r²SCAN is typically 20 to 30% too narrow, by our tests.", "With spin–orbit coupling a gap in r²SCAN is usually too narrow, so it needn't be nearer the real one than the gap without."], "structure": {"cell": {"a": 5.295, "b": 5.909, "c": 8.63, "alpha": 89.62, "beta": 86.74, "gamma": 90.76}, "sites": [["Pb", "1a", 0, 0, 0], ["At", "2i", -0.0119, 0.2747, 0.6493], ["At", "2i", 0.5087, 0.2281, 0.2878], ["O", "2i", 0.1469, 0.2686, 0.851], ["O", "2i", 0.1741, 0.5701, 0.5996], ["O", "2i", 0.2093, 0.0409, 0.2115], ["O", "2i", 0.2608, 0.0945, 0.545], ["O", "2i", 0.3453, 0.5069, 0.2463], ["O", "2i", 0.3044, 0.7836, 0.9129]], "relaxed_in": "r²SCAN", "before_relaxation": {"source": "a guess, made by putting other elements into another crystal's structure, with its cell estimated from like compounds, by learned potentials and a fit to DFT's volumes", "space_group": "P-1", "cell": {"a": 5.11, "b": 6.289, "c": 8.607, "alpha": 88.46, "beta": 87.8, "gamma": 89.19}, "sites": [["Pb", "1a", 0, 0, 0], ["At", "2i", 0.0056, 0.2989, 0.6568], ["At", "2i", 0.4937, 0.2138, 0.2852], ["O", "2i", 0.1586, 0.2668, 0.8651], ["O", "2i", 0.1845, 0.5758, 0.5966], ["O", "2i", 0.1933, 0.025, 0.2223], ["O", "2i", 0.2848, 0.1235, 0.5523], ["O", "2i", 0.3139, 0.4762, 0.2269], ["O", "2i", 0.3265, 0.802, 0.9217]]}}, "values": {"formation_energy_eV_per_atom": -0.403, "energy_above_hull_meV_per_atom": 72, "band_gap_eV": 2.3, "gap_is_direct": false, "least_direct_gap_eV": 2.46, "density_g_per_cm3": 7.63, "volume_Å3_per_atom": 15.86, "magnetic_order": "none", "formation_energy_with_spin_orbit_eV_per_atom": -0.258, "band_gap_with_spin_orbit_eV": 2.03, "least_direct_gap_with_spin_orbit_eV": 2.19, "dimensions_of_bonding": 3, "is_polar": false, "nearest_neighbours_Å": {"At–O": 1.91, "Pb–O": 2.15}, "neighbours": {"Pb": "6 O (2 at 2.15, 2 at 2.17 and 2 at 2.20 Å) [PbO₆ octahedron, angles 76 to 104°]", "At1": "6 O (3 at 1.98 to 2.02 and 3 at 2.34 to 2.53 Å)", "At2": "4 O at 1.91 to 2.31 Å", "O1 and O6": "1 At at 1.95 to 1.98 Å and 1 Pb at 2.15 to 2.17 Å (At–O–Pb 113 to 132°)", "O2": "3 At (1 at 2.02, 1 at 2.31 and 1 at 2.53 Å)", "O3": "2 At at 2.06 and 2.41 Å and 1 Pb at 2.20 Å", "O4": "1 At at 1.98 Å", "O5": "2 At at 1.91 and 2.34 Å (139° apart)"}, "lowest_mixture_of_other_formulas": [{"formula": "PbAt2O6", "space_group": "Pbcn", "share_of_atoms": 0.529, "formation_energy_eV_per_atom": -0.639, "structure_is_by_analogy": true}, {"formula": "At2O5", "space_group": "P2_1/c", "share_of_atoms": 0.412, "formation_energy_eV_per_atom": -0.33, "structure_is_by_analogy": true}, {"formula": "O2", "space_group": "C2/m", "share_of_atoms": 0.059, "formation_energy_eV_per_atom": -0.028, "structure_is_from": "the Materials Project"}], "energy_above_that_mixture_meV_per_atom": 72}, "notes_on_the_results": {"notes": ["DFT reaches this structure both by itself and after a learned potential has taken the relaxation's first steps. No distortion of lower symmetry was looked for, except any that an order of spins or orbitals brings, so the crystal may be unstable against one.", "Through its 6 O, Pb shares edges with 2 At, and corners with 4 At. Through its 6 O, At1 shares edges with 1 Pb and 1 At, and corners with 4 At (At–O–At 118 to 139°). Through its 4 O, At2 shares corners with 2 Pb and 4 At (At–O–At 118 to 139°).", "The strongest bonds, judged by their lengths, form a three-dimensional network, which would be layers without the At–O bonds of 2.53 Å or more.", "The formation energy is relative to fcc Pb, solid At₂ (a calculated form, as the solid has never been made) and O₂ molecules.", "No moments survive from a start with parallel spins.", "The band gap is indirect, from the zone-boundary point k = (0, 0.5, 0.5) to a point near k = (0.28, −0.44, 0). The least direct gap lies at a point near k = (−0.3, 0.44, 0.02). Here k is in the reciprocal axes of the conventional cell."]}, "run_times": {"relaxation_and_ground_state": ["The learned potential PET-MAD, first guess at the structure, which DFT may not use (17 atoms): 28 s on 4 vCPUs (AMD EPYC).", "r²SCAN single point, 3 runs (17 atoms): from 21 s (36 k-points, spin-polarised) to 33 s (140 k-points) on 16 vCPUs (Intel Xeon), summing to 75 s.", "r²SCAN single point (17 atoms, 24 k-points): 16 s on 4 vCPUs (Intel Xeon).", "r²SCAN relaxation, unconverged (17 atoms, 36 k-points, 30 steps): 2.1 min on 16 vCPUs (Intel Xeon).", "r²SCAN relaxation, 3 runs (17 atoms): from 39 s (24 k-points, 10 steps) to 3.5 min (36 k-points, 39 steps) on 16 vCPUs (Intel Xeon), summing to 6.7 min.", "r²SCAN single point with band energies, 3 runs (17 atoms, 36 k-points): from 15 s (bands at 102 k-points) to 15 s (bands at 45 k-points) on 16 vCPUs (Intel Xeon), summing to 45 s.", "r²SCAN+SOC single point with band energies, 2 runs (17 atoms, 24 k-points): 92 s (bands at 15 k-points) and 21 min (with a search for the band edges over many further k-points) on 16 vCPUs (Intel Xeon).", "Together these used 9.0 vCPU-hours."]}}